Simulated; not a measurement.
{"formula": "BaNiO3", "space_group": "P6_3/mmc", "property": "point defect", "of": {"defect": "Ba vacancy"}, "method": {"name": "HSE06 supercell at one k-point, with the atoms held where r²SCAN left them after a search in PBEsol, and corrected for its size", "program": "VASP 6.6.1, with our DFT code for the band gap and the permittivities, and pydefect 0.10.1 for the correction", "known_error": "This sort of defect wasn't checked systematically, but donors' levels deeper than 0.1 eV were 0.3 eV from measured ones on average, and anion vacancies' 0.5 eV."}, "notes": ["Charges from +2 to −2 were calculated, in a supercell of 60 atoms whose images lie 9.6 Å apart. There, at one mean-value k-point, away from Γ, VASP relaxed 26 defect structures with PBEsol, and then, with r²SCAN, the best at each charge that the defect held. A relaxation stops, often at its first step in the second functional, once it is predicted to gain under 4 meV more in the first or 8 meV in the second, and that gain is counted. One that runs out of steps may have up to 50 meV left. The size correction (after Kumagai and Oba) uses a static permittivity of 12 to 103 by axis.", "VASP then ran HSE06 on six of the defect's structures and on the perfect cell, with the atoms held. Those are the states that were stable in r²SCAN or might become so, and the hybrid hasn't tested any other charge. The valence-band top is the perfect cell's highest level, moved by r²SCAN's step from its k-point to the true top, and the gap of 3.3 eV is HSE06's by our DFT code.", "At a charge of 0 or above, the vacancy's holes can bond the anions around it in many ways. So further starting structures brought those anions together, or moved one towards the empty site. The most promising new structures, if any, were also relaxed in r²SCAN, and count where it finds them clearly lower. A still lower one isn't ruled out.", "The host's Ni may turn high-spin beside a defect, which wasn't sought, so lower states may have been missed.", "In such a compound of Ni, HSE06's gap may be too wide as well as too narrow, and the levels' depths err with it.", "The remaining notes are on the crystal's structure and ground state.", "The gap in r²SCAN is typically 20 to 30% too narrow, by our tests."], "caution": "Some of these results are doubtful; see the notes after them.", "structure": {"cell": {"a": 5.65, "c": 4.779}, "sites": [["Ba", "2c", "1/3", "2/3", 0.25], ["Ni", "2a", 0, 0, 0], ["O", "6h", 0.8533, 0.7066, 0.25]], "relaxed_in": "r²SCAN", "starting_structure": "a calculated one from the Materials Project"}, "values": {"host_band_gap_eV": 3.25, "stable_charges": null, "transition_levels": [{"charges": "+2/-2", "above_valence_band_eV": null, "below_conduction_band_eV": null}]}, "ground_state": {"method": "r²SCAN", "program": "our DFT code", "energy_above_hull_meV_per_atom": 0, "magnetic_order": "none"}, "notes_on_the_results": {"notes": ["In a hybrid, at least one of this crystal's defects came out stable throughout the gap with its spin spread over many atoms. So the host's own atoms probably take moments in any cell that has spin, which then lies far too low beside those that were run without it. No charge or level here is settled.", "As the Fermi level rises through the gap, the defect's charge seems to go from +2 to −2. (+2/−2) isn't settled, and came out 0.74 eV above the valence-band top and 2.51 eV below the conduction-band bottom. It takes more than one electron at once (negative U), and there the charge +1 lies 0.96 eV higher, 0 lies 0.16 eV higher and −1 lies 0.31 eV higher.", "Counting from the valence-band top, the study from r²SCAN's energies, in the same gap, has (+2/−2) at 0.74 eV.", "At a charge of −2, its 12 nearest O (at first 2.83 to 3.01 Å away) move about 0.05 Å outwards. At a charge of +2, its 12 nearest O (at first 2.83 to 3.01 Å away) move by up to 0.2 Å outwards and 0.7 Å inwards, and 4 atoms have between them formed 2 O–O bonds of 1.44 Å.", "At a charge of −1, HSE06 leaves a force of 1.4 eV/Å, net of any in the perfect cell, on an atom of a localised state that misses being stable by 0.31 eV, so that state might gain up to some tenths of an eV by relaxing.", "The remaining notes are on the crystal's structure and ground state.", "The crystal's relaxation began in space group P6_3mc with 10 atoms in the primitive cell, and ended within 0.03 Å of the higher symmetry of space group P6_3/mmc."]}, "run_times": {"this_property": ["Our DFT code, r²SCAN single point (10 atoms, 80 k-points): 7 s on 4 vCPUs (AMD EPYC).", "Our DFT code, HSE06 single point with band energies (10 atoms, 80 k-points, bands at 2 k-points): 26 s on 16 vCPUs (AMD EPYC).", "Our DFT code, r²SCAN single point with band energies (10 atoms, 150 k-points, bands at 4 k-points): 11 s on 4 vCPUs (AMD EPYC).", "Our DFT code, r²SCAN DFPT Γ-point phonons, permittivity and Born charges with their ground state (10 atoms, 150 k-points, further k-points of its own for the field's response): 18 s on 16 vCPUs (AMD EPYC).", "Our DFT code, r²SCAN DFPT Γ-point phonons with their ground state (10 atoms, 576 k-points): 32 s on 16 vCPUs (AMD EPYC).", "pydefect, finite-size charge corrections, 36 runs: 2 to 7 s each on 4 vCPUs, summing to 96 s.", "Its runs, timed or not, include those on the perfect crystal, and the semilocal search for the defect's structures."]}}